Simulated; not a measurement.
{"material": "amorphous Ti₆₈Nb₃₂ oxide", "nominal_atomic_percent": {"Nb": 10.13, "O": 68.35, "Ti": 21.52}, "how_its_cells_were_made": "The learned potential PET-MAD-S 1.6 cooled 6 melts of about 99 atoms (starting temperature 3200 to 3500 K) at 70 to 77 K/ps, with its pressure corrected to DFT's, to 45% of their starting temperature, and then to 300 K in a few ps. VASP, in r²SCAN+rVV10 without spin, then relaxed each glass's atoms and volume at 0 K. Springs kept the hot anions from pairing. So fast a quench leaves more disorder than a real glass has, and the composition may really crystallise or unmix.", "cell": "Number 5 of 6. One cell's values scatter about the glass's.", "atoms_in_the_cell": {"Nb": 10, "O": 67, "Ti": 21}, "structure": {"method": "A learned potential's quench, last relaxed in r²SCAN+rVV10 by our DFT code.", "cubic_cell_side_angstrom": 10.672, "positions_angstrom": {"Nb": [[10.39, 10.19, 7.6], [7.57, 8.42, 7.6], [8.11, 1.15, 3.08], [10.6, 0.57, 0.47], [6.41, 2.81, 5.95], [2.77, 9.36, 1.06], [2.8, 5.84, 3.64], [3.13, 2.82, 5.06], [6.1, 2.03, 0.58], [1.63, 5.75, 0.44]], "O": [[5.16, 6.99, 6.14], [3.4, 10.12, 2.67], [3.03, 5.19, 1.87], [8.57, 7.97, 1.63], [1.96, 0.0, 10.58], [5.92, 6.31, 0.2], [6.42, 4.63, 5.59], [1.07, 8.87, 7.28], [9.35, 8.12, 8.48], [6.48, 0.51, 1.73], [10.61, 7.08, 0.1], [1.07, 1.53, 1.81], [6.68, 9.23, 5.8], [0.77, 6.26, 2.38], [1.96, 3.72, 3.71], [4.22, 1.31, 4.84], [8.75, 5.48, 8.9], [7.15, 9.41, 10.24], [3.65, 0.14, 7.75], [7.91, 2.62, 1.73], [1.65, 9.17, 4.62], [0.67, 9.37, 1.6], [1.59, 6.31, 9.22], [10.42, 10.29, 9.54], [2.57, 7.56, 0.96], [4.7, 1.5, 10.12], [9.05, 0.09, 1.41], [9.74, 1.62, 8.04], [7.39, 1.64, 9.83], [5.78, 9.24, 8.16], [9.76, 9.34, 5.83], [3.91, 4.7, 4.67], [8.31, 10.28, 7.71], [8.14, 5.2, 0.65], [5.73, 5.4, 2.48], [0.36, 4.49, 0.29], [1.42, 6.35, 4.86], [2.95, 5.49, 7.01], [7.01, 1.98, 4.36], [5.32, 5.21, 8.25], [4.56, 3.18, 6.51], [4.15, 7.5, 9.17], [4.22, 9.49, 5.36], [6.87, 7.54, 3.79], [4.87, 3.0, 1.71], [0.98, 0.72, 6.93], [9.74, 1.54, 3.83], [4.21, 9.62, 10.55], [1.85, 3.13, 6.39], [0.3, 4.2, 7.98], [9.89, 7.56, 4.02], [3.38, 4.91, 10.28], [7.97, 9.97, 3.56], [0.11, 6.59, 6.98], [10.21, 3.85, 2.61], [10.32, 4.51, 5.24], [1.82, 1.34, 4.42], [8.11, 7.31, 6.23], [8.43, 5.61, 3.15], [5.98, 8.3, 1.46], [6.11, 3.89, 10.43], [6.87, 7.2, 8.9], [3.9, 7.3, 3.7], [9.92, 2.24, 0.03], [2.05, 2.09, 9.1], [6.26, 1.09, 7.06], [7.71, 3.06, 7.25]], "Ti": [[7.11, 6.44, 2.04], [10.41, 7.82, 1.76], [10.21, 6.56, 8.83], [3.43, 5.96, 8.76], [5.33, 8.04, 4.78], [0.57, 8.13, 5.66], [5.6, 8.22, 10.13], [8.3, 8.44, 4.67], [0.94, 5.02, 6.51], [0.8, 2.38, 7.86], [4.87, 5.18, 6.49], [9.31, 3.78, 1.01], [4.82, 4.7, 1.03], [7.9, 1.43, 8.16], [7.38, 9.47, 1.3], [3.26, 0.72, 9.4], [0.68, 2.36, 3.28], [2.91, 10.45, 4.37], [7.02, 5.4, 9.59], [5.16, 10.29, 6.85], [10.09, 5.5, 3.75]]}}, "density": {"method": "The volume that VASP's r²SCAN+rVV10 gave after the learned potential's quench.", "known_error": "It was 4% from the measured density (root mean square) in 45 oxide glasses and dense films.", "g_per_cm3": 4.11}, "thermal_conductivity": {"method": "Calculated by the harmonic theory of Allen and Feldman, in r²SCAN+rVV10 without spin, by our plane-wave PAW DFT code. That relaxed the cell's atoms again at its volume, to 0.003 eV/Å, and found its force constants by perturbation theory, at 500 eV and Γ. They were interpolated to 4×4×4 wavevectors, with the long-ranged forces of the Born charges. A mode's diffusivity sums its couplings to the others by the heat flux, and we gave that sum's delta function a Gaussian's standard deviation of 1.2 meV, which is four spacings of the lower half of the modes. The modes have Bose–Einstein statistics, and the structure is frozen at every temperature. Anharmonicity, the long free paths of sound waves, any electrons' heat and a film's interfaces are left out.", "known_error": "It usually reads low, and it failed its check on films. For about 55 bulk oxide glasses at room temperature, it gave a median 0.8 of the measured value, and 0.65 to 1.1 for eight in ten. About a quarter of those were measured as diffusivities, which we multiplied by our own heat capacities. For 19 oxide and nitride films the median was 0.8 too, but that range was 0.5 to 1.6, and it predicted the changes between one laboratory's films no better than assuming none. In–Zn and In–Ga–Zn oxides read 0.45 to 0.75, and no oxide of Hf or Zr could be checked. Other temperatures are nearly unchecked, and the cold values can be much lower still, as Si₃N₄'s was at 100 K.", "at_300_k_w_per_m_k": 1.01, "along_x_y_and_z_at_300_k_w_per_m_k": [1.07, 1.03, 0.946], "by_temperature_w_per_m_k": {"100 K": 0.481, "150 K": 0.686, "200 K": 0.833, "250 K": 0.938, "300 K": 1.01, "400 K": 1.11, "500 K": 1.17, "600 K": 1.2}}, "dielectric_response": {"method": "Perturbation theory in r²SCAN+rVV10 by our DFT code, on a shifted 2×2×2 mesh, with the ions' part from the harmonic modes at Γ. One soft mode can dominate that part in a cell.", "known_error": "These weren't themselves checked against measurements. In 356 oxide cells both constants were a median 2% above those of a method in VASP, whose static constant erred by about 25% against measured oxides. That one was 1.6 to 1.8 times too high for five of nine films with much La or Zr, and only 0.4 to 0.6 of the four highest measured constants, those of Nb₂O₅, SrTa₂O₆, LaLuO₃ and a bismuth borate.", "electronic_dielectric_constant": 5.17, "static_dielectric_constant": 33.1, "mean_born_charges_e": {"Nb": 6.24, "O": -2.59, "Ti": 5.28}}, "run_times": ["r²SCAN+rVV10 relaxation, perturbation theory with a field and Allen–Feldman sums in our DFT code (98 atoms): 532 s on 16 vCPUs (AMD EPYC)."]}